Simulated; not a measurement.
{"series": "dissociative adsorption, as the reaction changes (crystal: Si₀.₂₅Ge₀.₇₅; face: (001)-2×1; cover of the other sites: H; strain: that of growth on Si; at the two atoms of one dimer (bare Si and bare Si))", "what_changes": "the reaction", "about": "These values are gathered from the members' own records, and the series may have further members that aren't given here. A pair of members is compared in the methods that have both. The methods disagree on it if two put it in opposite orders, each by more than any stated margin, and it's otherwise too close to tell if one is within that margin. Signs are counted likewise. A percentage is null where the mean size is within the margin. Agreement between methods doesn't show that they're right.", "quantities": [{"quantity": "the barrier from the lowest earlier minimum on the surface to the saddle, in eV", "methods_and_checks": [{"for": ["B₂H₆(g) → BH₃* + BH₃(g)"], "about": "Plane-wave PAW DFT on slabs in the DFT code, with no zero-point terms. A learned potential proposed the structures, r²SCAN+rVV10 converged them, and any other method is a single point on those. This sort of step missed our check against measurements. Against 3 measured activation energies of hydrides' and HCl's sticking on Si(001) and Ge(001), with zero-point terms added and the lowest of our mechanisms for each, r²SCAN+rVV10 was off by 0.33 eV on average (98% of their mean size), and too low in each. On the same structures the error was 0.26 eV (77%) in HSE06-D3(BJ), 0.21 eV (62%) in rev-vdW-DF2, 0.19 eV (57%) in RPBE. An apparent activation energy of sticking is only a rough measure of the saddle's energy from the gas. RPBE has no dispersion term, so can put a state that dispersion binds, as it does a large adsorbed molecule, far too high. The methods' agreement is therefore also counted without it."}, {"for": ["Ge₂H₆(g) → GeH₃* + GeH₃*", "SiHCl₃(g) → SiHCl₂* + Cl*", "Si₂H₆(g) → SiH₃* + SiH₃*"], "about": "Plane-wave PAW DFT on slabs in the DFT code, with no zero-point terms. A learned potential proposed the structures, r²SCAN+rVV10 converged them, and any other method is a single point on those. This sort of step missed our check against measurements. Against 3 measured activation energies of hydrides' and HCl's sticking on Si(001) and Ge(001), with zero-point terms added and the lowest of our mechanisms for each, r²SCAN+rVV10 was off by 0.33 eV on average (98% of their mean size), and too low in each. On the same structures the error was 0.26 eV (77%) in HSE06-D3(BJ), 0.21 eV (62%) in rev-vdW-DF2, 0.19 eV (57%) in RPBE. An apparent activation energy of sticking is only a rough measure of the saddle's energy from the gas. RPBE has no dispersion term, so can put a state that dispersion binds, as it does a large adsorbed molecule, far too high. The methods' agreement is therefore also counted without it. A value “on a cluster” is a hybrid's on the slab, corrected to the named method on a cluster that is cut from it, and so isn't independent of that hybrid's."}], "members": [{"member": "B₂H₆(g) → BH₃* + BH₃(g)", "note": "No path was found."}, {"member": "Ge₂H₆(g) → GeH₃* + GeH₃*", "note": "Its own record lists a doubt.", "r²SCAN+rVV10": 0.62, "HSE06-D3(BJ)": 0.55, "rev-vdW-DF2": 0.62, "RPBE": 0.77, "ωB97M-V on a cluster": 0.61}, {"member": "SiHCl₃(g) → SiHCl₂* + Cl*", "note": "Its own record lists a doubt.", "r²SCAN+rVV10": 0.23, "HSE06-D3(BJ)": 0.22, "rev-vdW-DF2": 0.26, "RPBE": 0.16, "ωB97M-V on a cluster": 0.28}, {"member": "Si₂H₆(g) → SiH₃* + SiH₃*", "r²SCAN+rVV10": 0.43, "HSE06-D3(BJ)": 0.37, "rev-vdW-DF2": 0.44, "RPBE": 0.55, "ωB97M-V on a cluster": 0.44}], "agreement": {"margin": 0.03, "all methods but RPBE and ωB97M-V on a cluster": {"on_each_member's_sign": {"agree": 3, "disagree": 0}, "on_each_pair's_order": {"agree": 3, "disagree": 0}}, "all methods": {"on_each_member's_sign": {"agree": 3, "disagree": 0}, "on_each_pair's_order": {"agree": 3, "disagree": 0}}, "HSE06-D3(BJ) against r²SCAN+rVV10": {"on_each_member's_sign": {"agree": 3, "disagree": 0}, "on_each_pair's_order": {"agree": 3, "disagree": 0}, "mean_difference": -0.0467, "mean_absolute_difference_as_percent_of_the_mean_size": 10.9, "mean_absolute_difference_in_changes_between_members_as_percent_of_their_mean_size": 15.4}, "rev-vdW-DF2 against r²SCAN+rVV10": {"on_each_member's_sign": {"agree": 3, "disagree": 0}, "on_each_pair's_order": {"agree": 3, "disagree": 0}, "mean_difference": 0.0133, "mean_absolute_difference_as_percent_of_the_mean_size": 3.1, "mean_absolute_difference_in_changes_between_members_as_percent_of_their_mean_size": 7.7}, "RPBE against r²SCAN+rVV10": {"on_each_member's_sign": {"agree": 3, "disagree": 0}, "on_each_pair's_order": {"agree": 3, "disagree": 0}, "mean_difference": 0.0667, "mean_absolute_difference_as_percent_of_the_mean_size": 26.6, "mean_absolute_difference_in_changes_between_members_as_percent_of_their_mean_size": 56.4}, "ωB97M-V on a cluster against r²SCAN+rVV10": {"on_each_member's_sign": {"agree": 3, "disagree": 0}, "on_each_pair's_order": {"agree": 3, "disagree": 0}, "mean_difference": 0.0167, "mean_absolute_difference_as_percent_of_the_mean_size": 5.5, "mean_absolute_difference_in_changes_between_members_as_percent_of_their_mean_size": 15.4}}}, {"quantity": "the largest rise on the whole way from the reactants to the products, any desorption included, in eV", "methods_and_checks": [{"for": ["B₂H₆(g) → BH₃* + BH₃(g)"], "about": "Plane-wave PAW DFT on slabs in the DFT code, with no zero-point terms. A learned potential proposed the structures, r²SCAN+rVV10 converged them, and any other method is a single point on those. This sort of step missed our check against measurements. Against 3 measured activation energies of hydrides' and HCl's sticking on Si(001) and Ge(001), with zero-point terms added and the lowest of our mechanisms for each, r²SCAN+rVV10 was off by 0.33 eV on average (98% of their mean size), and too low in each. On the same structures the error was 0.26 eV (77%) in HSE06-D3(BJ), 0.21 eV (62%) in rev-vdW-DF2, 0.19 eV (57%) in RPBE. An apparent activation energy of sticking is only a rough measure of the saddle's energy from the gas. RPBE has no dispersion term, so can put a state that dispersion binds, as it does a large adsorbed molecule, far too high. The methods' agreement is therefore also counted without it."}, {"for": ["Ge₂H₆(g) → GeH₃* + GeH₃*", "SiHCl₃(g) → SiHCl₂* + Cl*", "Si₂H₆(g) → SiH₃* + SiH₃*"], "about": "Plane-wave PAW DFT on slabs in the DFT code, with no zero-point terms. A learned potential proposed the structures, r²SCAN+rVV10 converged them, and any other method is a single point on those. This sort of step missed our check against measurements. Against 3 measured activation energies of hydrides' and HCl's sticking on Si(001) and Ge(001), with zero-point terms added and the lowest of our mechanisms for each, r²SCAN+rVV10 was off by 0.33 eV on average (98% of their mean size), and too low in each. On the same structures the error was 0.26 eV (77%) in HSE06-D3(BJ), 0.21 eV (62%) in rev-vdW-DF2, 0.19 eV (57%) in RPBE. An apparent activation energy of sticking is only a rough measure of the saddle's energy from the gas. RPBE has no dispersion term, so can put a state that dispersion binds, as it does a large adsorbed molecule, far too high. The methods' agreement is therefore also counted without it. A value “on a cluster” is a hybrid's on the slab, corrected to the named method on a cluster that is cut from it, and so isn't independent of that hybrid's."}], "members": [{"member": "B₂H₆(g) → BH₃* + BH₃(g)", "note": "No path was found."}, {"member": "Ge₂H₆(g) → GeH₃* + GeH₃*", "note": "Its own record lists a doubt.", "r²SCAN+rVV10": 0.62, "HSE06-D3(BJ)": 0.55, "rev-vdW-DF2": 0.62, "RPBE": 1.0, "ωB97M-V on a cluster": 0.61}, {"member": "SiHCl₃(g) → SiHCl₂* + Cl*", "note": "Its own record lists a doubt.", "r²SCAN+rVV10": 0.23, "HSE06-D3(BJ)": 0.22, "rev-vdW-DF2": 0.26, "RPBE": 0.49, "ωB97M-V on a cluster": 0.28}, {"member": "Si₂H₆(g) → SiH₃* + SiH₃*", "r²SCAN+rVV10": 0.43, "HSE06-D3(BJ)": 0.37, "rev-vdW-DF2": 0.44, "RPBE": 0.84, "ωB97M-V on a cluster": 0.44}], "agreement": {"margin": 0.03, "all methods but RPBE and ωB97M-V on a cluster": {"on_each_member's_sign": {"agree": 3, "disagree": 0}, "on_each_pair's_order": {"agree": 3, "disagree": 0}}, "all methods": {"on_each_member's_sign": {"agree": 3, "disagree": 0}, "on_each_pair's_order": {"agree": 3, "disagree": 0}}, "HSE06-D3(BJ) against r²SCAN+rVV10": {"on_each_member's_sign": {"agree": 3, "disagree": 0}, "on_each_pair's_order": {"agree": 3, "disagree": 0}, "mean_difference": -0.0467, "mean_absolute_difference_as_percent_of_the_mean_size": 10.9, "mean_absolute_difference_in_changes_between_members_as_percent_of_their_mean_size": 15.4}, "rev-vdW-DF2 against r²SCAN+rVV10": {"on_each_member's_sign": {"agree": 3, "disagree": 0}, "on_each_pair's_order": {"agree": 3, "disagree": 0}, "mean_difference": 0.0133, "mean_absolute_difference_as_percent_of_the_mean_size": 3.1, "mean_absolute_difference_in_changes_between_members_as_percent_of_their_mean_size": 7.7}, "RPBE against r²SCAN+rVV10": {"on_each_member's_sign": {"agree": 3, "disagree": 0}, "on_each_pair's_order": {"agree": 3, "disagree": 0}, "mean_difference": 0.35, "mean_absolute_difference_as_percent_of_the_mean_size": 82.0, "mean_absolute_difference_in_changes_between_members_as_percent_of_their_mean_size": 38.5}, "ωB97M-V on a cluster against r²SCAN+rVV10": {"on_each_member's_sign": {"agree": 3, "disagree": 0}, "on_each_pair's_order": {"agree": 3, "disagree": 0}, "mean_difference": 0.0167, "mean_absolute_difference_as_percent_of_the_mean_size": 5.5, "mean_absolute_difference_in_changes_between_members_as_percent_of_their_mean_size": 15.4}}}, {"quantity": "the saddle's energy from the gas, in eV", "methods_and_checks": [{"for": ["B₂H₆(g) → BH₃* + BH₃(g)"], "about": "Plane-wave PAW DFT on slabs in the DFT code, with no zero-point terms. A learned potential proposed the structures, r²SCAN+rVV10 converged them, and any other method is a single point on those. This sort of step missed our check against measurements. Against 3 measured activation energies of hydrides' and HCl's sticking on Si(001) and Ge(001), with zero-point terms added and the lowest of our mechanisms for each, r²SCAN+rVV10 was off by 0.33 eV on average (98% of their mean size), and too low in each. On the same structures the error was 0.26 eV (77%) in HSE06-D3(BJ), 0.21 eV (62%) in rev-vdW-DF2, 0.19 eV (57%) in RPBE. An apparent activation energy of sticking is only a rough measure of the saddle's energy from the gas. RPBE has no dispersion term, so can put a state that dispersion binds, as it does a large adsorbed molecule, far too high. The methods' agreement is therefore also counted without it."}, {"for": ["Ge₂H₆(g) → GeH₃* + GeH₃*", "SiHCl₃(g) → SiHCl₂* + Cl*", "Si₂H₆(g) → SiH₃* + SiH₃*"], "about": "Plane-wave PAW DFT on slabs in the DFT code, with no zero-point terms. A learned potential proposed the structures, r²SCAN+rVV10 converged them, and any other method is a single point on those. This sort of step missed our check against measurements. Against 3 measured activation energies of hydrides' and HCl's sticking on Si(001) and Ge(001), with zero-point terms added and the lowest of our mechanisms for each, r²SCAN+rVV10 was off by 0.33 eV on average (98% of their mean size), and too low in each. On the same structures the error was 0.26 eV (77%) in HSE06-D3(BJ), 0.21 eV (62%) in rev-vdW-DF2, 0.19 eV (57%) in RPBE. An apparent activation energy of sticking is only a rough measure of the saddle's energy from the gas. RPBE has no dispersion term, so can put a state that dispersion binds, as it does a large adsorbed molecule, far too high. The methods' agreement is therefore also counted without it. A value “on a cluster” is a hybrid's on the slab, corrected to the named method on a cluster that is cut from it, and so isn't independent of that hybrid's."}], "members": [{"member": "B₂H₆(g) → BH₃* + BH₃(g)", "note": "No path was found."}, {"member": "Ge₂H₆(g) → GeH₃* + GeH₃*", "note": "Its own record lists a doubt.", "r²SCAN+rVV10": 0.08, "HSE06-D3(BJ)": -0.21, "rev-vdW-DF2": 0.12, "RPBE": 1.0, "ωB97M-V on a cluster": -0.06}, {"member": "SiHCl₃(g) → SiHCl₂* + Cl*", "note": "Its own record lists a doubt.", "r²SCAN+rVV10": -0.17, "HSE06-D3(BJ)": -0.38, "rev-vdW-DF2": -0.12, "RPBE": 0.49, "ωB97M-V on a cluster": -0.28}, {"member": "Si₂H₆(g) → SiH₃* + SiH₃*", "r²SCAN+rVV10": -0.04, "HSE06-D3(BJ)": -0.3, "rev-vdW-DF2": 0.0, "RPBE": 0.84, "ωB97M-V on a cluster": -0.17}], "agreement": {"margin": 0.03, "all methods but RPBE and ωB97M-V on a cluster": {"on_each_member's_sign": {"agree": 1, "disagree": 1, "too_close_to_tell": 1}, "on_each_pair's_order": {"agree": 3, "disagree": 0}}, "all methods": {"on_each_member's_sign": {"agree": 0, "disagree": 3}, "on_each_pair's_order": {"agree": 3, "disagree": 0}}, "HSE06-D3(BJ) against r²SCAN+rVV10": {"on_each_member's_sign": {"agree": 2, "disagree": 1}, "on_each_pair's_order": {"agree": 3, "disagree": 0}, "mean_difference": -0.253, "mean_absolute_difference_as_percent_of_the_mean_size": 262.1, "mean_absolute_difference_in_changes_between_members_as_percent_of_their_mean_size": 32.0}, "rev-vdW-DF2 against r²SCAN+rVV10": {"on_each_member's_sign": {"agree": 2, "disagree": 0, "too_close_to_tell": 1}, "on_each_pair's_order": {"agree": 3, "disagree": 0}, "mean_difference": 0.0433, "mean_absolute_difference_as_percent_of_the_mean_size": 44.8, "mean_absolute_difference_in_changes_between_members_as_percent_of_their_mean_size": 4.0}, "RPBE against r²SCAN+rVV10": {"on_each_member's_sign": {"agree": 1, "disagree": 2}, "on_each_pair's_order": {"agree": 3, "disagree": 0}, "mean_difference": 0.82, "mean_absolute_difference_as_percent_of_the_mean_size": 848.3, "mean_absolute_difference_in_changes_between_members_as_percent_of_their_mean_size": 104.0}, "ωB97M-V on a cluster against r²SCAN+rVV10": {"on_each_member's_sign": {"agree": 2, "disagree": 1}, "on_each_pair's_order": {"agree": 3, "disagree": 0}, "mean_difference": -0.127, "mean_absolute_difference_as_percent_of_the_mean_size": 131.0, "mean_absolute_difference_in_changes_between_members_as_percent_of_their_mean_size": 12.0}}}, {"quantity": "the adsorption energy, in eV", "methods_and_checks": [{"for": ["B₂H₆(g) → BH₃* + BH₃(g)"], "about": "Plane-wave PAW DFT on slabs in the DFT code, with no zero-point terms. A learned potential proposed the structures, r²SCAN+rVV10 converged them, and any other method is a single point on those. This sort of step missed our check against measurements. Against 3 measured activation energies of hydrides' and HCl's sticking on Si(001) and Ge(001), with zero-point terms added and the lowest of our mechanisms for each, r²SCAN+rVV10 was off by 0.33 eV on average (98% of their mean size), and too low in each. On the same structures the error was 0.26 eV (77%) in HSE06-D3(BJ), 0.21 eV (62%) in rev-vdW-DF2, 0.19 eV (57%) in RPBE. An apparent activation energy of sticking is only a rough measure of the saddle's energy from the gas. RPBE has no dispersion term, so can put a state that dispersion binds, as it does a large adsorbed molecule, far too high. The methods' agreement is therefore also counted without it."}, {"for": ["Ge₂H₆(g) → GeH₃* + GeH₃*", "SiHCl₃(g) → SiHCl₂* + Cl*", "Si₂H₆(g) → SiH₃* + SiH₃*"], "about": "Plane-wave PAW DFT on slabs in the DFT code, with no zero-point terms. A learned potential proposed the structures, r²SCAN+rVV10 converged them, and any other method is a single point on those. This sort of step missed our check against measurements. Against 3 measured activation energies of hydrides' and HCl's sticking on Si(001) and Ge(001), with zero-point terms added and the lowest of our mechanisms for each, r²SCAN+rVV10 was off by 0.33 eV on average (98% of their mean size), and too low in each. On the same structures the error was 0.26 eV (77%) in HSE06-D3(BJ), 0.21 eV (62%) in rev-vdW-DF2, 0.19 eV (57%) in RPBE. An apparent activation energy of sticking is only a rough measure of the saddle's energy from the gas. RPBE has no dispersion term, so can put a state that dispersion binds, as it does a large adsorbed molecule, far too high. The methods' agreement is therefore also counted without it. A value “on a cluster” is a hybrid's on the slab, corrected to the named method on a cluster that is cut from it, and so isn't independent of that hybrid's."}], "members": [{"member": "B₂H₆(g) → BH₃* + BH₃(g)", "r²SCAN+rVV10": -0.29, "HSE06-D3(BJ)": -0.39, "rev-vdW-DF2": -0.27, "RPBE": 0.24}, {"member": "Ge₂H₆(g) → GeH₃* + GeH₃*", "note": "Its own record lists a doubt.", "r²SCAN+rVV10": -0.55, "HSE06-D3(BJ)": -0.75, "rev-vdW-DF2": -0.5, "RPBE": 0.24, "ωB97M-V on a cluster": -0.67}, {"member": "SiHCl₃(g) → SiHCl₂* + Cl*", "note": "Its own record lists a doubt.", "r²SCAN+rVV10": -0.4, "HSE06-D3(BJ)": -0.6, "rev-vdW-DF2": -0.39, "RPBE": 0.33, "ωB97M-V on a cluster": -0.55}, {"member": "Si₂H₆(g) → SiH₃* + SiH₃*", "r²SCAN+rVV10": -0.47, "HSE06-D3(BJ)": -0.68, "rev-vdW-DF2": -0.45, "RPBE": 0.29, "ωB97M-V on a cluster": -0.61}], "agreement": {"margin": 0.03, "all methods but RPBE and ωB97M-V on a cluster": {"on_each_member's_sign": {"agree": 4, "disagree": 0}, "on_each_pair's_order": {"agree": 6, "disagree": 0}}, "all methods": {"on_each_member's_sign": {"agree": 0, "disagree": 4}, "on_each_pair's_order": {"agree": 3, "disagree": 2, "too_close_to_tell": 1}}, "HSE06-D3(BJ) against r²SCAN+rVV10": {"on_each_member's_sign": {"agree": 4, "disagree": 0}, "on_each_pair's_order": {"agree": 6, "disagree": 0}, "mean_difference": -0.177, "mean_absolute_difference_as_percent_of_the_mean_size": 41.5, "mean_absolute_difference_in_changes_between_members_as_percent_of_their_mean_size": 38.8}, "rev-vdW-DF2 against r²SCAN+rVV10": {"on_each_member's_sign": {"agree": 4, "disagree": 0}, "on_each_pair's_order": {"agree": 6, "disagree": 0}, "mean_difference": 0.025, "mean_absolute_difference_as_percent_of_the_mean_size": 5.8, "mean_absolute_difference_in_changes_between_members_as_percent_of_their_mean_size": 14.1}, "RPBE against r²SCAN+rVV10": {"on_each_member's_sign": {"agree": 0, "disagree": 4}, "on_each_pair's_order": {"agree": 3, "disagree": 2, "too_close_to_tell": 1}, "mean_difference": 0.703, "mean_absolute_difference_as_percent_of_the_mean_size": 164.3, "mean_absolute_difference_in_changes_between_members_as_percent_of_their_mean_size": 95.3}, "ωB97M-V on a cluster against r²SCAN+rVV10": {"on_each_member's_sign": {"agree": 3, "disagree": 0}, "on_each_pair's_order": {"agree": 3, "disagree": 0}, "mean_difference": -0.137, "mean_absolute_difference_as_percent_of_the_mean_size": 28.9, "mean_absolute_difference_in_changes_between_members_as_percent_of_their_mean_size": 20.0}}}, {"quantity": "the reaction energy, in eV", "methods_and_checks": [{"for": ["B₂H₆(g) → BH₃* + BH₃(g)"], "about": "Plane-wave PAW DFT on slabs in the DFT code, with no zero-point terms. A learned potential proposed the structures, r²SCAN+rVV10 converged them, and any other method is a single point on those. This sort of step missed our check against measurements. Against 3 measured activation energies of hydrides' and HCl's sticking on Si(001) and Ge(001), with zero-point terms added and the lowest of our mechanisms for each, r²SCAN+rVV10 was off by 0.33 eV on average (98% of their mean size), and too low in each. On the same structures the error was 0.26 eV (77%) in HSE06-D3(BJ), 0.21 eV (62%) in rev-vdW-DF2, 0.19 eV (57%) in RPBE. An apparent activation energy of sticking is only a rough measure of the saddle's energy from the gas. RPBE has no dispersion term, so can put a state that dispersion binds, as it does a large adsorbed molecule, far too high. The methods' agreement is therefore also counted without it."}, {"for": ["Ge₂H₆(g) → GeH₃* + GeH₃*", "SiHCl₃(g) → SiHCl₂* + Cl*", "Si₂H₆(g) → SiH₃* + SiH₃*"], "about": "Plane-wave PAW DFT on slabs in the DFT code, with no zero-point terms. A learned potential proposed the structures, r²SCAN+rVV10 converged them, and any other method is a single point on those. This sort of step missed our check against measurements. Against 3 measured activation energies of hydrides' and HCl's sticking on Si(001) and Ge(001), with zero-point terms added and the lowest of our mechanisms for each, r²SCAN+rVV10 was off by 0.33 eV on average (98% of their mean size), and too low in each. On the same structures the error was 0.26 eV (77%) in HSE06-D3(BJ), 0.21 eV (62%) in rev-vdW-DF2, 0.19 eV (57%) in RPBE. An apparent activation energy of sticking is only a rough measure of the saddle's energy from the gas. RPBE has no dispersion term, so can put a state that dispersion binds, as it does a large adsorbed molecule, far too high. The methods' agreement is therefore also counted without it. A value “on a cluster” is a hybrid's on the slab, corrected to the named method on a cluster that is cut from it, and so isn't independent of that hybrid's."}], "members": [{"member": "B₂H₆(g) → BH₃* + BH₃(g)", "r²SCAN+rVV10": -0.07, "HSE06-D3(BJ)": -0.01, "rev-vdW-DF2": 0.12, "RPBE": 0.31}, {"member": "Ge₂H₆(g) → GeH₃* + GeH₃*", "note": "Its own record lists a doubt.", "r²SCAN+rVV10": -2.64, "HSE06-D3(BJ)": -2.86, "rev-vdW-DF2": -2.34, "RPBE": -1.73, "ωB97M-V on a cluster": -2.77}, {"member": "SiHCl₃(g) → SiHCl₂* + Cl*", "note": "Its own record lists a doubt.", "r²SCAN+rVV10": -2.42, "HSE06-D3(BJ)": -2.65, "rev-vdW-DF2": -2.17, "RPBE": -1.48, "ωB97M-V on a cluster": -2.54}, {"member": "Si₂H₆(g) → SiH₃* + SiH₃*", "r²SCAN+rVV10": -2.63, "HSE06-D3(BJ)": -2.83, "rev-vdW-DF2": -2.35, "RPBE": -1.76, "ωB97M-V on a cluster": -2.74}], "agreement": {"margin": 0.03, "all methods but RPBE and ωB97M-V on a cluster": {"on_each_member's_sign": {"agree": 3, "disagree": 1}, "on_each_pair's_order": {"agree": 5, "disagree": 0, "too_close_to_tell": 1}}, "all methods": {"on_each_member's_sign": {"agree": 3, "disagree": 1}, "on_each_pair's_order": {"agree": 5, "disagree": 0, "too_close_to_tell": 1}}, "HSE06-D3(BJ) against r²SCAN+rVV10": {"on_each_member's_sign": {"agree": 3, "disagree": 0, "too_close_to_tell": 1}, "on_each_pair's_order": {"agree": 5, "disagree": 0, "too_close_to_tell": 1}, "mean_difference": -0.147, "mean_absolute_difference_as_percent_of_the_mean_size": 9.1, "mean_absolute_difference_in_changes_between_members_as_percent_of_their_mean_size": 11.2}, "rev-vdW-DF2 against r²SCAN+rVV10": {"on_each_member's_sign": {"agree": 3, "disagree": 1}, "on_each_pair's_order": {"agree": 5, "disagree": 0, "too_close_to_tell": 1}, "mean_difference": 0.255, "mean_absolute_difference_as_percent_of_the_mean_size": 13.1, "mean_absolute_difference_in_changes_between_members_as_percent_of_their_mean_size": 4.5}, "RPBE against r²SCAN+rVV10": {"on_each_member's_sign": {"agree": 3, "disagree": 1}, "on_each_pair's_order": {"agree": 5, "disagree": 0, "too_close_to_tell": 1}, "mean_difference": 0.775, "mean_absolute_difference_as_percent_of_the_mean_size": 39.9, "mean_absolute_difference_in_changes_between_members_as_percent_of_their_mean_size": 21.7}, "ωB97M-V on a cluster against r²SCAN+rVV10": {"on_each_member's_sign": {"agree": 3, "disagree": 0}, "on_each_pair's_order": {"agree": 2, "disagree": 0, "too_close_to_tell": 1}, "mean_difference": -0.12, "mean_absolute_difference_as_percent_of_the_mean_size": 4.7, "mean_absolute_difference_in_changes_between_members_as_percent_of_their_mean_size": 9.1}}}]}